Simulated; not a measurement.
{"formula": "CdSe", "space_group": "P6_3/m", "property": "phonon spectrum", "method": {"name": "harmonic phonons by finite displacements in r²SCAN+rVV10", "program": "The DFT code for the forces and phonopy 4.13 for the interpolation, with our own scripts for the force constants and sums", "known_error": "In our tests of r²SCAN on insulators without moments, the highest optical frequency at Γ, without any longitudinal shift, was typically 1.3% from the measured one (91 crystals) and the entropy at 298 K 1.2% (62), with nine in ten within about 6 and 4%, but one soft polar mode was 30% too low."}, "notes": ["The force constants are from frozen waves at 4 distinct wavevectors, on a superlattice that is at least 8 Å across.", "The LO–TO splitting is from Born charges and ε∞ found by perturbation theory with r²SCAN.", "The optical frequencies at Γ are without the shift of the longitudinal modes.", "On a superlattice under 10 Å across the displacements may be off by 5% or more, since it has few of the long waves on which they rest.", "The sums over the modes are given whether or not the crystal survives to each temperature, and leave out anharmonicity and thermal expansion.", "An instability between the calculated wavevectors could be missed, as could a weak one to a uniform strain.", "The Debye temperature is that of a Debye spectrum with the same mean frequency, and can lie far from the usual one, which rests on the sound waves.", "The dispersion's lines are in the reciprocal axes of the conventional cell, and run from Γ up to the wave that doubles the primitive cell. A point with * is interpolated, which is least sure for the lowest branches, and can make a real mode imaginary. At ζ = 0 the longitudinal modes have their shift for that direction. On a superlattice under 10 Å across, a low mode with * can be off by half or more, as one was in our test of HfVGe.", "The remaining notes are on the crystal's structure and ground state.", "The gap in r²SCAN+rVV10 is typically 20 to 30% too narrow, by our tests."], "caution": "The crystal's structure or ground state is in some doubt; see the notes after the results.", "structure": {"cell": {"a": 10.439, "c": 4.421}, "sites": [["Cd", "6h", 0.0764, 0.4142, 0.25], ["Se", "6h", 0.0858, 0.6795, 0.25]], "relaxed_in": "r²SCAN+rVV10", "starting_structure": "a calculated one from the Alexandria database"}, "values": {"has_imaginary_modes": false, "highest_frequency_cm-1": 228, "optical_frequencies_at_gamma_cm-1": [25, 25, 29, 37, 37, 43, 44, 48, 48, 62, 82, 82, 114, 114, 115, 133, 135, 135, 141, 148, 148, 169, 171, 171, 175, 175, 182, 197, 199, 199, 221, 221, 222], "highest_longitudinal_frequency_at_gamma_cm-1": 225, "frequencies_at_zone_boundary_cm-1": {"M": [15, 18, 21, 23, 25, 32, 37, 46, 46, 46, 47, 47, 52, 67, 93, 101, 120, 122, 128, 130, 139, 142, 151, 155, 169, 169, 171, 176, 178, 179, 198, 206, 211, 219, 223, 228], "A": [30, 30, 30, 30, 40, 40, 45, 45, 45, 45, 62, 62, 102, 102, 123, 123, 123, 123, 139, 139, 140, 140, 140, 140, 177, 177, 177, 177, 179, 179, 206, 206, 206, 206, 217, 217], "L": [31, 31, 34, 34, 37, 37, 40, 40, 45, 45, 61, 61, 107, 107, 123, 123, 124, 124, 137, 137, 139, 139, 142, 142, 176, 176, 177, 177, 178, 178, 207, 207, 209, 209, 216, 216]}, "dispersion_cm-1": {"(ζ, 0, 0)": {"ζ = 0": [0, 0, 0, 25, 25, 29, 37, 37, 43, 44, 48, 48, 62, 82, 83, 114, 114, 115, 133, 135, 135, 141, 148, 156, 169, 171, 171, 175, 175, 182, 197, 199, 221, 221, 222, 225], "ζ = 1/4*": [11, 12, 23, 24, 24, 29, 39, 40, 43, 44, 47, 47, 53, 78, 89, 105, 116, 123, 130, 131, 136, 143, 149, 156, 169, 170, 171, 175, 176, 181, 199, 201, 217, 220, 223, 226], "ζ = 1/2": [15, 18, 21, 23, 25, 32, 37, 46, 46, 46, 47, 47, 52, 67, 93, 101, 120, 122, 128, 130, 139, 142, 151, 155, 169, 169, 171, 176, 178, 179, 198, 206, 211, 219, 223, 228]}, "(ζ, ζ, 0)": {"ζ = 0": [0, 0, 0, 25, 25, 29, 37, 37, 43, 44, 48, 48, 62, 82, 83, 114, 114, 115, 133, 135, 135, 141, 148, 156, 169, 171, 171, 175, 175, 182, 197, 199, 221, 221, 222, 225], "ζ = 1/3*": [20, 20, 20, 20, 22, 28, 44, 44, 44, 46, 46, 46, 58, 76, 76, 114, 114, 120, 129, 129, 144, 145, 145, 155, 169, 169, 170, 177, 179, 179, 204, 208, 208, 214, 226, 226], "ζ = 1/2": [15, 18, 21, 23, 25, 32, 37, 46, 46, 46, 47, 47, 52, 67, 93, 101, 120, 122, 128, 130, 139, 142, 151, 155, 169, 169, 171, 176, 178, 179, 198, 206, 211, 219, 223, 228]}, "(0, 0, ζ)": {"ζ = 0": [0, 0, 0, 25, 25, 29, 37, 37, 43, 44, 48, 48, 62, 82, 82, 114, 114, 115, 133, 135, 135, 141, 148, 148, 171, 171, 175, 175, 182, 197, 199, 199, 205, 221, 221, 222], "ζ = 1/4*": [18, 18, 23, 23, 37, 37, 48, 48, 55, 55, 60, 66, 66, 102, 102, 112, 117, 117, 134, 136, 136, 139, 141, 141, 171, 176, 176, 180, 180, 198, 200, 200, 208, 215, 215, 221], "ζ = 1/2": [30, 30, 30, 30, 40, 40, 45, 45, 45, 45, 62, 62, 102, 102, 123, 123, 123, 123, 139, 139, 140, 140, 140, 140, 177, 177, 177, 177, 179, 179, 206, 206, 206, 206, 217, 217]}}, "density_of_states": {"bin_width_cm-1": 20, "percent_of_modes": [4, 14, 13, 5, 3, 7, 13, 8, 13, 4, 14, 2]}, "mean_frequency_cm-1": 118, "mean_frequency_by_element_cm-1": {"Cd": 97, "Se": 139}, "debye_temperature_of_the_mean_frequency_K": 227, "widest_gap_cm-1": 13, "branch_groups": [{"branches": 24, "range_cm-1": [0, 156], "kinetic_energy_percent": {"Cd": 61, "Se": 39}}, {"branches": 12, "range_cm-1": [169, 228], "kinetic_energy_percent": {"Se": 73, "Cd": 27}}], "zero_point_energy_meV_per_atom": 22.0, "vibrational_free_energy_meV_per_atom": {"50 K": 20, "100 K": 12, "200 K": -18, "298 K": -60, "600 K": -231, "1000 K": -518}, "vibrational_entropy_J_per_K_mol_atoms": {"50 K": 10.1, "100 K": 20.9, "200 K": 35.7, "298 K": 45.2, "600 K": 62.3, "1000 K": 75.0}, "isochoric_heat_capacity_J_per_K_mol_atoms": {"50 K": 11.8, "100 K": 19.0, "200 K": 23.1, "298 K": 24.1, "600 K": 24.7, "1000 K": 24.9}, "isochoric_specific_heat_at_298_K_J_per_g_K": 0.252, "mean_on_site_force_constant_N_per_m": {"Cd": 87, "Se": 110}, "rms_displacement_along_one_axis_at_298_K_Å": {"Cd": 0.199, "Se": 0.184}, "rms_displacement_along_one_axis_at_0_K_Å": {"Cd": 0.052, "Se": 0.051}, "rms_displacement_by_axis_at_298_K_Å": {"Cd": {"c": 0.185, "perpendicular to c": 0.206}, "Se": {"c": 0.155, "perpendicular to c": 0.197}}}, "measured": ["Measured on CdSe (P63mc): Debye temperature 181 K.", "Measured on CdSe (P63mc): Debye temperature 181.7 K (at 0 K).", "Measured on CdSe (P63mc): heat capacity 49.58 J/(mol K), or 24.79 J/(K·mol of atoms) (single crystal, 300 K).", "Measured on CdSe (wurtzite, P63mc): heat capacity 49.6 J/(mol K) (298 K).", "Measured on CdSe (wurtzite, P63mc): heat capacity 49.4 J/(mol K), or 24.7 J/(K·mol of atoms) (300 K).", "Measured on CdSe (α, P63mc): standard entropy 86.3 J/(mol K) (298.15 K, emf).", "Measured on CdSe (P63mc): standard entropy 80.3 J/(mol K) (298 K).", "Measured on CdSe (α, P63mc): standard entropy 84.5 J/(mol K), or 42.2 J/(K·mol of atoms) (single crystal, 298.15 K, vapour pressure).", "Measured on CdSe (wurtzite, P63mc): zone-centre LO phonon 209 cm⁻¹ (E1).", "Measured on CdSe (P63mc): zone-centre LO phonon 211 cm⁻¹.", "Measured on CdSe (wurtzite, P63mc): zone-centre LO phonon 214 cm⁻¹ (E1, Raman spectroscopy)."], "ground_state": {"method": "r²SCAN+rVV10", "program": "dft", "energy_above_hull_meV_per_atom": 130, "magnetic_order": "none"}, "notes_on_the_results": {"notes": ["The zone's boundary is listed only where a wave doubles the cell. The softest mode there has 59% of its kinetic energy on Cd and 41% on Se, and moves the atoms mostly perpendicular to c.", "The remaining notes are on the crystal's structure and ground state.", "The crystal lies 130 meV per atom above another structure of this formula, a measured one (COD 9016056) in space group P6_3mc."]}, "run_times": {"this_property": ["r²SCAN+rVV10 single point (12 atoms, 96 k-points): 42 s on 4 vCPUs (Intel Xeon).", "r²SCAN+rVV10 single point, 34 runs: from 18 s (12 atoms, 96 k-points) to 1.8 min (24 atoms, 48 k-points) on 16 vCPUs (Intel Xeon), summing to 35 min.", "r²SCAN DFPT permittivity and Born charges with their ground state (12 atoms, 63 k-points, 250-point k-mesh for the density and further k-points of its own for the field's response): 1.9 min on 16 vCPUs (Intel Xeon).", "phonopy, phonon spectrum and thermal properties from given force constants (12 atoms): 2 s on 4 vCPUs (AMD EPYC).", "phonopy, phonon density of states from given force constants (12 atoms): 2 s on 4 vCPUs (AMD EPYC).", "phonopy, phonon dispersion from given force constants (12 atoms): 1 s on 4 vCPUs (AMD EPYC).", "Together these used 9.9 vCPU-hours."]}}